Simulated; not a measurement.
{"formula": "YbNi", "space_group": "Pnma", "property": "Bader charges", "method": {"name": "r²SCAN, with Bader's analysis of the density", "program": "our DFT code", "known_error": "In our tests on over 100 crystals, our DFT code's and VASP's mean charges of an element differed by 0.01 e in the median, and by about 0.3 e at most, in perchlorates, where our DFT code's match a calculation with all the electrons."}, "notes": ["A Bader charge is not an oxidation state: in a salt it's usually smaller, and in an alloy it also counts how the atoms share the space.", "Our own script averages the atoms' charges, and gives any maximum of the density on a bond between two like atoms of a non-metal or metalloid to those atoms.", "Electrons between the atoms, as in an electride, count as an atom's unless the density has a maximum there.", "The values leave out spin–orbit coupling.", "The remaining notes are on the crystal's structure and ground state.", "r²SCAN binds trivalent Yb too weakly, by about 0.6 eV for each Yb atom beyond its usual error, and divalent YbCl₂ by 0.4, in our tests against measurement. It also puts Yb's filled 4f levels too high, which narrows the gap of a compound of divalent Yb or closes it."], "caution": "The crystal's structure or ground state is in some doubt; see the notes after the results.", "structure": {"cell": {"a": 7.305, "b": 3.94, "c": 5.469}, "sites": [["Yb", "4c", 0.1786, 0.25, 0.1206], ["Ni", "4c", 0.0295, 0.25, 0.6087]], "relaxed_in": "r²SCAN", "starting_structure": "a calculated one from the Materials Project"}, "values": {"mean_charges_e": {"Yb": 1.23, "Ni": -1.23}, "mean_basin_volumes_Å3": {"Yb": 17.7, "Ni": 21.6}}, "ground_state": {"method": "r²SCAN", "program": "our DFT code", "energy_above_hull_meV_per_atom": 4, "magnetic_order": "antiferromagnetic", "kind_of_order_is_decided_in_this_method": false}, "notes_on_the_results": {"notes": ["The remaining notes are on the crystal's structure and ground state.", "The magnetic order is undecided, since the lowest states are too close to rank with confidence. DFT often gives a metal weak moments that the real one lacks, so this one's may not be real.", "Spin–orbit coupling takes the ground state's density of states at the Fermi level from 2.07 to 4.51 per eV per atom. So large a change may come from a sharp peak, and is then unreliable.", "Spin–orbit coupling takes the ground state's largest spin moment from 0.32 to 0.17 μB."]}, "run_times": {"this_property": ["Our DFT code, r²SCAN single point with Bader charges (16 atoms, 360 k-points, spin-polarised): 9.9 min on 32 vCPUs (AMD EPYC)."]}}